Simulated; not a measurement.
{"series": "Scattering at the faces of Al (fcc), with one adsorbed F in the cell", "what_changes": "the face", "about": "These values are gathered from the members' own records, and the series may have further members that aren't given here. A pair of members is compared in the methods that have both. The methods disagree on it if two put it in opposite orders, each by more than any stated margin, and it's otherwise too close to tell if one is within that margin. Signs are counted likewise. A percentage is null where the mean size is within the margin. Agreement between methods doesn't show that they're right.", "quantities": [{"quantity": "the defect's cross-section, in Å²", "methods_and_checks": ["Plane-wave PAW DFT in the DFT code gave the probabilities with which the face reflects each Bloch state at the Fermi level of a half-infinite crystal into each other one. Boltzmann's equation then gave what that costs a current along the face, with the crystal's own band velocities and one mean free path for all states. Nothing is fitted. Structures were relaxed in r²SCAN (with rVV10 under a sheet), in cells about 1 nm wide, but for steps and ordered layers. A learned potential first relaxed any defects and roughness, and annealed or melted any cover that was laid at random, which may have ordered. All methods share those structures. Faces and their endings were chosen by their geometry, and not by their energies. drift_lost is 0 for a face that keeps every electron's velocity along it, and 1 for a diffuse one, and it passes 1 where electrons are turned back. One minus it is the specularity that gives a thick film the same resistivity under Fuchs' boundary condition on this crystal's own Fermi surface. That isn't the one that the free-electron formula would fit, nor the share that keeps its wavevector. The added resistivity times the thickness is for one such face on a film that is much thicker than the mean free path, and doesn't depend on that path. Both are means over the current's directions in the face, unless one is named. A point defect's cross-section is the rise in drift_lost over the flat bare face's, times the area for each defect. The atoms are frozen. Left out are roughness on scales beyond the cell, any conduction by surface states or by a covering layer itself, collisions while an electron lingers at the face, and a thin film's own quantised bands. This method missed its lab check. The main method differed from 14 measured rises in resistivity of thin single-crystal films, of 6 elemental metals, by a factor of 1.8 on average (all too low), with a guessed roughness or cover and the other face diffuse. In the one magnet it was over fourfold too low. It differed from 12 measured effects of covering or roughening a face by a factor of 2.0 on average, and on differences between one metal's covers did hardly better than predicting none. Nearly all of those measurements are from one laboratory. No compound has a firm check. Earlier calculations of scattering at faces missed too. For adsorbates in eight small cells, a cutoff of 570 eV, a thicker slab and a denser self-consistent mesh each moved drift_lost by at most 1.5%, four times the summed k-points by at most 3% (but one bare face's by 7%), and a deeper and finer relaxation by at most 6%. Cells 1.5 times as wide moved it by at most 3% for four rough faces and by +13% for an oxidised one, and raised four lone adsorbates' cross-sections by 0 to 23%. A smearing of 0.2 eV can itself change a face's reflections. Quantum wave packets, in tight-binding models fitted to DFT, were run on wide unrelaxed films 4 to 10 nm thick, with a lifetime of 15 fs. Their rise over the bulk's resistivity was the following multiple of this model's for the same finite film: 1.07 to 1.4 for rough Cu(111) and Cu(100), 1.4 to 1.6 for rough Rh(111), 1.6 to 2.4 for rough Mo(100), 0.8 to 0.9 for flat Cu(111), 1.2 to 1.3 for flat Rh(111), and 1.6 to 1.9 for flat Mo(100). On flat Cu(100) they gave a rise of 2 to 4%, where this model gives under 0.5%."], "members": [{"member": "Al(111)", "note": "It has one in each 111 Å².", "r²SCAN": 1.9, "PBEsol": 1.3, "LAK": 2.3}, {"member": "Al(100)", "note": "It has one in each 128 Å².", "r²SCAN": 11.7, "PBEsol": 11.4, "LAK": 13.0}], "agreement": {"margin": 1.5, "all methods": {"on_each_member's_sign": {"agree": 1, "disagree": 0, "too_close_to_tell": 1}, "on_each_pair's_order": {"agree": 1, "disagree": 0}}, "PBEsol against r²SCAN": {"on_each_member's_sign": {"agree": 1, "disagree": 0, "too_close_to_tell": 1}, "on_each_pair's_order": {"agree": 1, "disagree": 0}, "mean_difference": -0.45, "mean_absolute_difference_as_percent_of_the_mean_size": 6.6, "mean_absolute_difference_in_changes_between_members_as_percent_of_their_mean_size": 3.1}, "LAK against r²SCAN": {"on_each_member's_sign": {"agree": 2, "disagree": 0}, "on_each_pair's_order": {"agree": 1, "disagree": 0}, "mean_difference": 0.85, "mean_absolute_difference_as_percent_of_the_mean_size": 12.5, "mean_absolute_difference_in_changes_between_members_as_percent_of_their_mean_size": 9.2}}}, {"quantity": "the rise in resistivity times thickness for one defect on each nm², in µΩ cm nm", "methods_and_checks": ["Plane-wave PAW DFT in the DFT code gave the probabilities with which the face reflects each Bloch state at the Fermi level of a half-infinite crystal into each other one. Boltzmann's equation then gave what that costs a current along the face, with the crystal's own band velocities and one mean free path for all states. Nothing is fitted. Structures were relaxed in r²SCAN (with rVV10 under a sheet), in cells about 1 nm wide, but for steps and ordered layers. A learned potential first relaxed any defects and roughness, and annealed or melted any cover that was laid at random, which may have ordered. All methods share those structures. Faces and their endings were chosen by their geometry, and not by their energies. drift_lost is 0 for a face that keeps every electron's velocity along it, and 1 for a diffuse one, and it passes 1 where electrons are turned back. One minus it is the specularity that gives a thick film the same resistivity under Fuchs' boundary condition on this crystal's own Fermi surface. That isn't the one that the free-electron formula would fit, nor the share that keeps its wavevector. The added resistivity times the thickness is for one such face on a film that is much thicker than the mean free path, and doesn't depend on that path. Both are means over the current's directions in the face, unless one is named. A point defect's cross-section is the rise in drift_lost over the flat bare face's, times the area for each defect. The atoms are frozen. Left out are roughness on scales beyond the cell, any conduction by surface states or by a covering layer itself, collisions while an electron lingers at the face, and a thin film's own quantised bands. This method missed its lab check. The main method differed from 14 measured rises in resistivity of thin single-crystal films, of 6 elemental metals, by a factor of 1.8 on average (all too low), with a guessed roughness or cover and the other face diffuse. In the one magnet it was over fourfold too low. It differed from 12 measured effects of covering or roughening a face by a factor of 2.0 on average, and on differences between one metal's covers did hardly better than predicting none. Nearly all of those measurements are from one laboratory. No compound has a firm check. Earlier calculations of scattering at faces missed too. For adsorbates in eight small cells, a cutoff of 570 eV, a thicker slab and a denser self-consistent mesh each moved drift_lost by at most 1.5%, four times the summed k-points by at most 3% (but one bare face's by 7%), and a deeper and finer relaxation by at most 6%. Cells 1.5 times as wide moved it by at most 3% for four rough faces and by +13% for an oxidised one, and raised four lone adsorbates' cross-sections by 0 to 23%. A smearing of 0.2 eV can itself change a face's reflections. Quantum wave packets, in tight-binding models fitted to DFT, were run on wide unrelaxed films 4 to 10 nm thick, with a lifetime of 15 fs. Their rise over the bulk's resistivity was the following multiple of this model's for the same finite film: 1.07 to 1.4 for rough Cu(111) and Cu(100), 1.4 to 1.6 for rough Rh(111), 1.6 to 2.4 for rough Mo(100), 0.8 to 0.9 for flat Cu(111), 1.2 to 1.3 for flat Rh(111), and 1.6 to 1.9 for flat Mo(100). On flat Cu(100) they gave a rise of 2 to 4%, where this model gives under 0.5%."], "members": [{"member": "Al(111)", "note": "It has one in each 111 Å².", "r²SCAN": 0.18, "PBEsol": 0.12, "LAK": 0.22}, {"member": "Al(100)", "note": "It has one in each 128 Å².", "r²SCAN": 1.33, "PBEsol": 1.2, "LAK": 1.5}], "agreement": {"margin": 0.2, "all methods": {"on_each_member's_sign": {"agree": 1, "disagree": 0, "too_close_to_tell": 1}, "on_each_pair's_order": {"agree": 1, "disagree": 0}}, "PBEsol against r²SCAN": {"on_each_member's_sign": {"agree": 1, "disagree": 0, "too_close_to_tell": 1}, "on_each_pair's_order": {"agree": 1, "disagree": 0}, "mean_difference": -0.095, "mean_absolute_difference_as_percent_of_the_mean_size": 12.6, "mean_absolute_difference_in_changes_between_members_as_percent_of_their_mean_size": 6.1}, "LAK against r²SCAN": {"on_each_member's_sign": {"agree": 1, "disagree": 0, "too_close_to_tell": 1}, "on_each_pair's_order": {"agree": 1, "disagree": 0}, "mean_difference": 0.105, "mean_absolute_difference_as_percent_of_the_mean_size": 13.9, "mean_absolute_difference_in_changes_between_members_as_percent_of_their_mean_size": 11.3}}}]}